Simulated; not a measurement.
{"formula": "LaAg(SeO4)2", "space_group": "P-1", "property": "surface energy and band edges", "of": {"face": "(0 1 0)", "termination": "O, with O at 0.78 Å and AgO at 1.08 Å beneath it as cut"}, "method": {"name": "r²SCAN on a slab, with HSE06 for the band edges that are marked so", "program": "dft", "known_error": "In our tests on ten faces, ionisation energies were on average 0.4 eV off in HSE06 and 0.8 in r²SCAN, and up to 1.1 and 1.7 too low (MgO), and seven faces' affinities 0.3 and 0.4 eV off on average, and up to 0.9 and 1.2; the surface energy is untested."}, "notes": ["The band edges are the crystal's own, and leave out the face's states in the gap.", "The cut breaks 4.1 Ag–O (2.50 Å) and 4.1 La–O (2.48 Å) bonds per nm², for the two new faces together.", "The slab is bare and stoichiometric. A learned potential (PET-OMat) chose its cut and starting positions, from which r²SCAN relaxed it, with its middle held. A reconstruction may have been missed.", "The remaining notes are on the crystal's structure and ground state.", "r²SCAN puts Cu's and Ag's filled d levels too high, so such a compound's gap is typically 0.8 to 1.5 eV too narrow, and can close."], "structure": {"cell": {"a": 6.705, "b": 7.208, "c": 7.426, "alpha": 81.69, "beta": 82.12, "gamma": 89.16}, "sites": [["Ag", "2i", 0.0679, 0.1867, 0.2106], ["La", "2i", 0.3552, 0.6953, 0.304], ["Se", "2i", 0.1344, 0.3143, 0.715], ["Se", "2i", 0.4303, 0.7863, 0.7906], ["O", "2i", 0.0012, 0.8509, 0.345], ["O", "2i", 0.0325, 0.5183, 0.2562], ["O", "2i", 0.255, 0.241, 0.8897], ["O", "2i", 0.2833, 0.8052, 0.9831], ["O", "2i", 0.2867, 0.7879, 0.6271], ["O", "2i", 0.3209, 0.3883, 0.5492], ["O", "2i", 0.4061, 0.0394, 0.264], ["O", "2i", 0.4412, 0.4077, 0.1812]], "relaxed_in": "r²SCAN", "starting_structure": "a guess, made by putting other elements into another crystal's structure, and relaxing or resizing it with learned potentials", "slab": {"atoms": 72, "thickness_A": 21.4, "surface_cell": {"a": 6.7, "b": 7.43, "gamma": 97.9}}}, "values": {"surface_energy_J_per_m2": 0.28, "ionisation_energy_eV": 7.04, "electron_affinity_eV": 4.16, "ionisation_energy_hse06_eV": 8.02, "electron_affinity_hse06_eV": 3.74, "gap_at_face_eV": 2.64, "filled_surface_states_above_valence_top_eV": 0.24, "tensile_surface_stress_averaged_over_directions_N_per_m": 1.0, "outer_atoms_move_out_from_slab_middle_A": {"O": -0.11}}, "ground_state": {"method": "r²SCAN", "program": "dft", "energy_above_hull_meV_per_atom": 0, "magnetic_order": "none"}, "run_times": {"this_property": ["The learned potential PET-OMat, first guess at the structure, which DFT may not use (24 atoms): 11 s on 4 vCPUs (AMD EPYC).", "The learned potential PET-OMat, screening and relaxations of candidate slabs, 3 runs (at most 128 atoms): from 4.1 min (1 face) to 16 min (14 faces) on 16 vCPUs (AMD EPYC), summing to 25 min.", "r²SCAN relaxation in a fixed cell, 8 runs (cell with vacuum): from 4.6 min (48 atoms, 9 k-points, 8 steps) to 19 min (120 atoms, 6 k-points, 6 steps) on 16 vCPUs, summing to 70 min.", "r²SCAN single point, 15 runs: from 11 s (24 atoms, 36 k-points) to 3.5 min (120 atoms, 6 k-points, cell with vacuum) on 16 vCPUs, summing to 12 min.", "r²SCAN single point with band energies, 5 runs: from 14 s (24 atoms, 36 k-points, bands at 1 k-point) to 35 min (120 atoms, 6 k-points, bands at 17 k-points, cell with vacuum) on 16 vCPUs (AMD EPYC), summing to 44 min.", "r²SCAN single point with band energies (24 atoms, 3×3×3 k-mesh, bands at 1 k-point): 37 s on 4 vCPUs (Intel Xeon).", "HSE06 single point, 4 runs: from 4.7 min (24 atoms, 36 k-points) to 19 min (48 atoms, 4 k-points, cell with vacuum) on 16 vCPUs, summing to 56 min.", "HSE06 single point (72 atoms, 4 k-points, cell with vacuum): 58 min on 32 vCPUs (Intel Xeon).", "Together these used 86 vCPU-hours.", "These runs were for 4 cuts of its faces together."]}}